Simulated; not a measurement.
{"formula": "GeSi", "space_group": "F-43m", "property": "point defect", "of": {"defect": "Zn on Si's site"}, "method": {"name": "r²SCAN supercell at one k-point, searched from several starting structures in PBEsol, corrected for its size, and set against HSE06's band edges, with the energies of the states that are stable or nearly so from a larger supercell of 128 atoms", "program": "VASP 6.6.1, with our DFT code for the band edges and the permittivity, and pydefect 0.10.1 for the correction", "known_error": "This sort of defect wasn't checked systematically, but donors' levels deeper than 0.1 eV were 0.4 eV from measured ones on average, and anion vacancies' 0.6 eV; formation energies were 0.5 eV off for Schottky and Frenkel pairs, nearly all in halides, and a like calculation of neutral oxygen vacancies was 0.8 eV off; those tests had no larger supercell."}, "notes": ["Charges from 0 to −2 were calculated, in a supercell of 54 atoms whose images lie 11.8 Å apart. There, at one mean-value k-point, away from Γ, VASP relaxed nine defect structures with PBEsol, and then, with r²SCAN, the best at each charge that the defect held. A relaxation stops, often at its first step in the second functional, once it is predicted to gain under 4 meV more in the first or 8 meV in the second, and that gain is counted. One that runs out of steps may have up to 50 meV left. The size correction (after Kumagai and Oba) uses a static permittivity of 13.0."], "caution": "Some of these results are doubtful; see the notes after them.", "values": {"host_band_gap_eV": 1.1, "stable_charges": [0, -1, -2], "further_charges_may_be_stable": true, "transition_levels": [{"charges": "0/-1", "above_valence_band_eV": 0.23, "below_conduction_band_eV": 0.87, "kind": "probably a shallow acceptor"}, {"charges": "-1/-2", "above_valence_band_eV": 0.48, "below_conduction_band_eV": 0.62}], "formation_energy_with_fermi_level_at_valence_band_top_eV": {"0": 1.58, "-1": 1.8, "-2": 2.28}, "formation_energy_with_fermi_level_in_mid_gap_eV": 1.18, "growth_for_these_energies": {"favours_the_defect": "most", "chemical_potentials_from_elements_at_0_K_eV": {"Zn": 0.0, "Si": 0.0}, "in_equilibrium_with": ["the phases into which the crystal would decompose, in its place", "elemental Si", "elemental Zn"]}, "unpaired_electrons": {"0": 0, "-1": 1, "-2": 0}}, "structure": {"cell": {"a": 5.545}, "sites": [["Ge", "4a", 0, 0, 0], ["Si", "4c", 0.25, 0.25, 0.25]], "relaxed_in": "r²SCAN", "starting_structure": "a calculated one from the Materials Project"}, "ground_state": {"method": "r²SCAN", "program": "our DFT code", "energy_above_hull_meV_per_atom": 13, "magnetic_order": "none"}, "notes_on_the_results": {"notes": ["Aligned by the mean electrostatic potential, HSE06's valence-band top lies 0.20 eV below r²SCAN's, and its conduction-band bottom 0.13 eV above r²SCAN's, whose gap is 0.78 eV with the supercell's settings. Unless it is said below, a deep level stays put while those edges move, so its depth changes by that edge's shift.", "With r²SCAN, VASP also relaxed the states that are stable or nearly so in a larger supercell, of 128 atoms whose images lie 15.7 Å apart, and corrected them likewise. That changed their energies by +0.16 eV at 0, +0.08 eV at −1 and −0.04 eV at −2. The results include those changes, while the structures, the relaxation that follows a capture and any other state's energy are the first cell's. Counting from the valence-band top, the first cell alone gave (0/−1) at 0.31 eV; (−1/−2) at 0.60 eV. A still larger cell might move (−1/−2) by up to as much again, either way.", "At a charge of 0 and −1 the hole has a wide orbital made of the band's own states, so that hole's energy is counted from the valence-band top, and moves with it from r²SCAN to HSE06.", "At a charge of −2, it has 4 Ge at 2.35 Å, where Si had 4 Ge at 2.40 Å. At a charge of −1, with one unpaired electron and 47% of the atoms' spin on three Ge and one Zn, it has 4 Ge at 2.34 to 2.39 Å, where Si had 4 Ge at 2.40 Å. At a charge of 0, it has 4 Ge at 2.33 to 2.44 Å, where Si had 4 Ge at 2.40 Å.", "These energies put the crystal 13 meV per atom above its competing phases of other formulas, which is within the functional's error, so it is taken as level with them, which narrows the chemical potentials' range or fixes them.", "The following capture's numbers are only for information, and aren't settled, since a carrier has a wide orbital, which so small a cell confines. At a charge of −1 the defect can capture an electron from the conduction-band bottom, which frees 0.62 eV. The atoms then move, by 1.0 amu^½ Å in mass-weighted distance, and give 0.08 eV to phonons, so the emission peaks at 0.54 eV. They relax too little within the cell for the phonons' energy to be told from noise, but by a classical estimate the band is 0.15 eV wide at half its height at 300 K. As it came, that energy is 40 meV, for a Huang–Rhys factor of 2.1, which is only for information. The two states' parabolas cross 0.88 eV up, which is the classical barrier to capture without light. Any error in HSE06's gap passes into these energies.", "No run was made at a positive charge, since the search stops where PBEsol shows no level of the defect's own for more holes, so such a state isn't ruled out.", "The level (0/−1) is probably shallow, since nearly all of its depth is the correction for the cell's size. This Zn has no valence electron left to give once the defect's charge is −2, so at 0 the further holes are on the host's atoms. Only the nearest neighbours are listed, so longer bonds may be left out.", "Another form of this crystal is 5 meV per atom lower, so this one may be unstable to a distortion that this supercell can't hold.", "The functionals r²SCAN, HSE06 and DD-RSH-CAM agree that this defect can turn negative (an acceptor level), and that it is stable at a charge of 0, −1 and −2. A level counts here however deep it is, and needn't dope the crystal. Further charges may be stable in each. No level has a value in two of them. These results aren't independent: each hybrid starts from r²SCAN's structures and spins and tries no other charge, and r²SCAN takes HSE06's band edges.", "Across a series of dopants on Si's site in this crystal, r²SCAN, HSE06 and DD-RSH-CAM mostly agree on the trend of the levels that all three give as values. Among 7 dopants, 18 pairs of those levels have the same charges and lie at least 5% of the gap apart in some functional, and all three put 15 of these pairs in the same order. That leaves out any level that one of them doesn't settle, on which they may agree less. On whether a dopant can turn positive, negative, both or neither anywhere in the gap, they agree for 11 of the 14 whose stable charges all three give.", "The remaining notes are on the crystal's structure and ground state.", "At its size, the gap in r²SCAN is typically 20 to 40% too narrow, by our tests, and can be under half the real one."]}, "run_times": {"this_property": ["Our DFT code, r²SCAN single point (2 atoms, 6×6×6 k-mesh): 2 s on 4 vCPUs (AMD EPYC 9R05).", "Our DFT code, HSE06 single point with band energies (2 atoms, 7×7×7 k-mesh, bands at 3 k-points): 6 s on 16 vCPUs (AMD EPYC).", "Our DFT code, r²SCAN single point with band energies (2 atoms, 432 k-points, bands at 4 k-points): 3 s on 4 vCPUs (Intel Xeon 6975P-C).", "Our DFT code, r²SCAN DFPT Γ-point phonons, permittivity and Born charges with their ground state (2 atoms, 7×7×7 k-mesh, 10×10×10 k-mesh for the density and further k-points of its own for the field's response): 12 s on 4 vCPUs (Intel Xeon 6975P-C).", "pydefect, finite-size charge corrections, 11 runs: 2 to 3 s each on 4 vCPUs, summing to 23 s.", "Its runs, timed or not, include those on the perfect crystal, and any on an element, but not those behind its hull of competing phases."]}}